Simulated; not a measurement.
{"material": "amorphous Sc₀.₇In₀.₃O₁.₅ on GaN", "family": "amorphous insulators on GaN and silicon carbide", "design": {"channel": "GaN", "host": "Sc", "guest": "In", "share": 0.3, "nitrogen": 0}, "what": "one cell of amorphous Sc₀.₇In₀.₃O₁.₅", "formula": "In13Sc31O66", "method": "Quenched from the melt with the learned potential PET-MAD, which also gave the vibrations, and relaxed with its cell in r²SCAN (our DFT code). The gap with vibrations is from one snapshot, so its difference from the gap at rest is noisy. A gap is at Γ. It passes over one filled level for every 20 anions, and up to as many empty ones that are spread over fewer than ten atoms. Our DFT code is version 0.2.0, and VASP is version 6.6.1, in our patched build r10. PET-MAD gives forces in two ways, as the gradient of its energy and by a quicker direct prediction, which needn't agree with it. This cell was quenched with the gradient, and the glasses in the method's own check against measurements with the direct forces. The optical permittivity is from r²SCAN in VASP.", "check_against_measurements": {"summary": "Barriers for holes were compared with 18 photoemission values from three groups, mostly of simple oxides on GaN. A change of insulator within one group's values was 0.63 eV off, against 1.03 eV for predicting no change, but among the metal oxides alone it was hardly better than predicting no change. Barriers for electrons failed the same check (1.6 eV off, no better than no change), and oxynitrides, the interface's own dipole and the other properties are unchecked.", "properties": {"barrier for holes": {"bar": "missed, with an error in a change of 0.63 eV, where 0.5 was allowed and predicting no change gives 1.03", "least_change_taken_as_resolved": "0.65 eV"}}, "failed": {"barrier for electrons": "an error in a change of 1.63 eV, against a bar of 0.50 and 1.60 for predicting no change"}}, "known_limit": "Against 12 measured cases on GaN and SiC, ten of this method's conduction edges were within about 0.8 eV, as often high as low. MgO's was about 3 eV too low, and that of an oxide of Al and Ti 1.5 eV too high. So a change in the barrier for electrons between insulators was no better than predicting none.", "caveats": ["By our own rule, a cell is partly crystallised if its cations' strongest Bragg peak is over half a perfect crystal's. Glassy ones have 0.15 to 0.4 of it, and some lie between.", "The hybrid's gaps of these glasses can miss those of real films by about 2 eV either way. Silica's is 9.9 eV against a measured 8.9 (Afanas'ev and Stesmans, 2000), and MgO's barriers on GaN are 2.3 eV for holes and 0.1 for electrons, against a measured 1.2 and 2.8 (Supardan and colleagues, 2019)."], "quench_ps": 14.4, "partly_crystallised": false, "density_g_cm3": 4.744, "optical_permittivity_zz": 4.271, "gap_ev": {"r2scan": 3.321, "hse06": 4.31, "dielectric_dependent_pbe0": 4.906, "dielectric_dependent_pbe0_with_vibrations": 4.4}, "cations": {"In": {"anions_around": 5.538, "median_bond_angstrom": 2.18}, "Sc": {"anions_around": 5.935, "median_bond_angstrom": 2.105}}, "largest_force_left_ev_angstrom": 0.013, "structure_from_learned_potential": {"lattice_angstrom": [[11.128, 0.0, 0.0], [0.0, 11.128, 0.0], [0.0, 0.0, 11.128]], "sites_fractional": [["O", 0.7115, 0.7831, 0.1438], ["In", 0.3908, 0.1681, 0.5184], ["O", 0.4074, 0.9951, 0.1737], ["O", 0.1709, 0.0501, 0.1325], ["In", 0.1095, 0.2862, 0.5558], ["O", 0.0234, 0.8349, 0.1139], ["In", 0.0662, 0.6525, 0.6513], ["O", 0.489, 0.1258, 0.6838], ["O", 0.4477, 0.8842, 0.4905], ["Sc", 0.994, 0.0094, 0.0774], ["O", 0.252, 0.2012, 0.6404], ["Sc", 0.5453, 0.9856, 0.793], ["O", 0.6921, 0.3289, 0.5357], ["Sc", 0.3208, 0.8367, 0.6059], ["O", 0.9013, 0.7047, 0.2947], ["O", 0.4558, 0.3941, 0.7271], ["O", 0.7147, 0.4396, 0.7775], ["Sc", 0.9013, 0.3133, 0.1182], ["In", 0.3447, 0.5006, 0.6057], ["O", 0.196, 0.8441, 0.9264], ["O", 0.9145, 0.4536, 0.2485], ["In", 0.8037, 0.5714, 0.875], ["In", 0.4502, 0.1772, 0.0902], ["O", 0.1795, 0.5861, 0.9288], ["Sc", 0.7004, 0.2863, 0.8984], ["O", 0.4092, 0.7703, 0.0321], ["O", 0.7719, 0.5359, 0.5389], ["O", 0.007, 0.185, 0.1972], ["In", 0.1822, 0.2034, 0.0057], ["Sc", 0.8565, 0.6797, 0.4729], ["O", 0.1984, 0.847, 0.4379], ["O", 0.9742, 0.9259, 0.3512], ["Sc", 0.5571, 0.6454, 0.3825], ["O", 0.9187, 0.6068, 0.0142], ["O", 0.266, 0.3539, 0.8916], ["Sc", 0.9072, 0.1104, 0.3376], ["O", 0.6522, 0.5816, 0.0184], ["Sc", 0.84, 0.8635, 0.7446], ["O", 0.9602, 0.0091, 0.6897], ["Sc", 0.3532, 0.6631, 0.1836], ["O", 0.8765, 0.961, 0.9056], ["Sc", 0.2824, 0.9211, 0.0678], ["Sc", 0.0986, 0.4251, 0.8215], ["O", 0.0587, 0.3594, 0.0056], ["O", 0.7776, 0.0596, 0.452], ["O", 0.6736, 0.5257, 0.2859], ["O", 0.4025, 0.3567, 0.4848], ["Sc", 0.641, 0.1393, 0.2964], ["Sc", 0.0976, 0.9375, 0.803], ["O", 0.5137, 0.2913, 0.2393], ["O", 0.1691, 0.4575, 0.6475], ["O", 0.6338, 0.1221, 0.8775], ["O", 0.4604, 0.6153, 0.8362], ["Sc", 0.3204, 0.7249, 0.857], ["Sc", 0.5555, 0.8876, 0.1496], ["O", 0.7861, 0.2498, 0.2869], ["O", 0.1796, 0.3459, 0.3732], ["O", 0.5269, 0.3248, 0.9762], ["O", 0.0585, 0.1344, 0.4446], ["O", 0.7021, 0.7684, 0.4302], ["O", 0.4184, 0.546, 0.3112], ["O", 0.556, 0.1134, 0.4565], ["Sc", 0.0617, 0.4851, 0.3475], ["Sc", 0.3445, 0.9136, 0.3388], ["O", 0.9478, 0.3737, 0.4874], ["O", 0.7533, 0.3844, 0.0511], ["Sc", 0.1704, 0.1729, 0.2848], ["Sc", 0.7884, 0.4013, 0.3883], ["Sc", 0.2027, 0.4638, 0.0712], ["O", 0.3023, 0.0911, 0.3739], ["O", 0.9307, 0.7912, 0.5904], ["O", 0.8486, 0.1909, 0.9746], ["O", 0.0086, 0.7721, 0.8057], ["O", 0.3467, 0.1131, 0.9426], ["O", 0.8393, 0.0161, 0.1717], ["In", 0.367, 0.2243, 0.7852], ["Sc", 0.6236, 0.9273, 0.4801], ["Sc", 0.6098, 0.4639, 0.6256], ["Sc", 0.0788, 0.7837, 0.294], ["O", 0.6787, 0.9547, 0.6672], ["O", 0.3828, 0.5082, 0.0761], ["O", 0.6352, 0.9521, 0.3], ["Sc", 0.0526, 0.7203, 0.9753], ["O", 0.5991, 0.9092, 0.9581], ["O", 0.2564, 0.6791, 0.6757], ["O", 0.6132, 0.0951, 0.1223], ["O", 0.473, 0.7691, 0.2742], ["O", 0.0463, 0.622, 0.4618], ["Sc", 0.862, 0.3855, 0.6534], ["In", 0.5869, 0.4358, 0.1317], ["In", 0.5827, 0.7276, 0.9274], ["Sc", 0.3642, 0.3798, 0.3141], ["O", 0.0134, 0.2895, 0.733], ["O", 0.4134, 0.8568, 0.7666], ["O", 0.2731, 0.2853, 0.1563], ["O", 0.1924, 0.9456, 0.6578], ["O", 0.7903, 0.2275, 0.7293], ["O", 0.5022, 0.5893, 0.5486], ["In", 0.8014, 0.61, 0.1599], ["In", 0.6826, 0.1483, 0.5999], ["O", 0.2441, 0.8114, 0.2098], ["O", 0.9543, 0.5247, 0.7526], ["In", 0.0527, 0.9555, 0.5251], ["Sc", 0.9269, 0.1407, 0.8128], ["Sc", 0.7348, 0.0348, 0.0015], ["Sc", 0.4272, 0.4561, 0.9032], ["O", 0.0774, 0.0853, 0.9101], ["Sc", 0.8003, 0.8658, 0.2725], ["O", 0.733, 0.729, 0.8073], ["O", 0.1682, 0.5684, 0.2132]]}, "structure_after_r2scan": {"lattice_angstrom": [[11.247, -0.07, 0.165], [-0.07, 11.25, 0.144], [0.165, 0.144, 10.911]], "sites_fractional": [["O", 0.7132, 0.7877, 0.1499], ["In", 0.3922, 0.1641, 0.5147], ["O", 0.4084, 0.9908, 0.1689], ["O", 0.1724, 0.0458, 0.1359], ["In", 0.1144, 0.2862, 0.5546], ["O", 0.0212, 0.8356, 0.1147], ["In", 0.0661, 0.6617, 0.6501], ["O", 0.4881, 0.1251, 0.6844], ["O", 0.4417, 0.886, 0.4883], ["Sc", 0.9955, 0.0094, 0.0852], ["O", 0.2529, 0.2003, 0.6403], ["Sc", 0.5415, 0.9873, 0.798], ["O", 0.6902, 0.3263, 0.5342], ["Sc", 0.3179, 0.8407, 0.6127], ["O", 0.8968, 0.7106, 0.2998], ["O", 0.4594, 0.3933, 0.7259], ["O", 0.7179, 0.4367, 0.7763], ["Sc", 0.9024, 0.3142, 0.1154], ["In", 0.3503, 0.4934, 0.5964], ["O", 0.1966, 0.842, 0.9254], ["O", 0.9161, 0.4571, 0.2463], ["In", 0.8017, 0.564, 0.8815], ["In", 0.4491, 0.1767, 0.0922], ["O", 0.1764, 0.5858, 0.9277], ["Sc", 0.7034, 0.2814, 0.8946], ["O", 0.4058, 0.7662, 0.0299], ["O", 0.7771, 0.53, 0.5393], ["O", 0.0107, 0.1849, 0.192], ["In", 0.1821, 0.2031, 0.0049], ["Sc", 0.851, 0.6824, 0.4803], ["O", 0.1919, 0.8475, 0.4411], ["O", 0.9765, 0.9331, 0.3459], ["Sc", 0.555, 0.645, 0.3778], ["O", 0.9163, 0.6091, 0.0157], ["O", 0.2681, 0.3565, 0.8908], ["Sc", 0.9086, 0.1141, 0.339], ["O", 0.6492, 0.586, 0.0245], ["Sc", 0.8401, 0.8649, 0.7492], ["O", 0.9616, 0.0102, 0.6896], ["Sc", 0.3469, 0.6614, 0.1854], ["O", 0.8766, 0.962, 0.9072], ["Sc", 0.2826, 0.921, 0.0641], ["Sc", 0.1024, 0.4285, 0.8178], ["O", 0.0604, 0.3586, 0.0047], ["O", 0.7734, 0.0554, 0.4472], ["O", 0.6735, 0.5237, 0.2873], ["O", 0.4012, 0.3506, 0.4784], ["Sc", 0.6476, 0.1348, 0.2942], ["Sc", 0.0953, 0.9383, 0.8077], ["O", 0.5152, 0.2924, 0.2381], ["O", 0.1759, 0.4562, 0.6399], ["O", 0.6361, 0.1199, 0.8751], ["O", 0.4605, 0.6129, 0.8361], ["Sc", 0.3188, 0.7195, 0.8602], ["Sc", 0.5548, 0.8831, 0.1519], ["O", 0.7903, 0.2524, 0.2825], ["O", 0.1794, 0.3477, 0.3668], ["O", 0.5326, 0.3253, 0.9761], ["O", 0.0572, 0.1373, 0.4457], ["O", 0.6975, 0.7679, 0.4366], ["O", 0.4104, 0.5491, 0.3194], ["O", 0.5572, 0.1104, 0.4557], ["Sc", 0.0591, 0.4858, 0.3501], ["Sc", 0.339, 0.9127, 0.3376], ["O", 0.9503, 0.3721, 0.4846], ["O", 0.7636, 0.3916, 0.0362], ["Sc", 0.1711, 0.1715, 0.2844], ["Sc", 0.7904, 0.4015, 0.3865], ["Sc", 0.1992, 0.4639, 0.0705], ["O", 0.3009, 0.0888, 0.3724], ["O", 0.9295, 0.7957, 0.5907], ["O", 0.8464, 0.1907, 0.9739], ["O", 0.0064, 0.7753, 0.8089], ["O", 0.3476, 0.1147, 0.9425], ["O", 0.835, 0.022, 0.1755], ["In", 0.368, 0.2278, 0.7818], ["Sc", 0.6165, 0.9246, 0.4856], ["Sc", 0.6149, 0.4609, 0.6257], ["Sc", 0.0755, 0.7851, 0.2981], ["O", 0.676, 0.9554, 0.6703], ["O", 0.3753, 0.505, 0.0799], ["O", 0.6313, 0.9499, 0.3011], ["Sc", 0.0526, 0.7187, 0.979], ["O", 0.6013, 0.9051, 0.9587], ["O", 0.2519, 0.6828, 0.6795], ["O", 0.6125, 0.0996, 0.1203], ["O", 0.4678, 0.7675, 0.274], ["O", 0.0415, 0.626, 0.4605], ["Sc", 0.8675, 0.3882, 0.6535], ["In", 0.5999, 0.43, 0.1297], ["In", 0.58, 0.7262, 0.9216], ["Sc", 0.3642, 0.3814, 0.3067], ["O", 0.0166, 0.2928, 0.7343], ["O", 0.4141, 0.8554, 0.7688], ["O", 0.2764, 0.2787, 0.1538], ["O", 0.1915, 0.9495, 0.6593], ["O", 0.796, 0.2263, 0.7244], ["O", 0.5079, 0.5843, 0.5476], ["In", 0.8011, 0.62, 0.1647], ["In", 0.6819, 0.1469, 0.6008], ["O", 0.2413, 0.8099, 0.2104], ["O", 0.9581, 0.5254, 0.7521], ["In", 0.0539, 0.958, 0.5247], ["Sc", 0.9299, 0.1417, 0.811], ["Sc", 0.736, 0.0338, 0.0028], ["Sc", 0.4298, 0.4535, 0.9062], ["O", 0.0765, 0.0862, 0.9133], ["Sc", 0.7978, 0.8709, 0.2799], ["O", 0.7368, 0.723, 0.8071], ["O", 0.1645, 0.571, 0.2104]]}, "run_times": ["r²SCAN and HSE06 on the channel's crystal in our DFT code (4 atoms): 11 s on 16 vCPUs (Intel Xeon).", "melt and quench of the insulator on the channel with PET-MAD, 10 runs (292 atoms): 1,106 to 3,552 s each on 16 vCPUs (AMD EPYC).", "r²SCAN relaxation of the stack in our DFT code, 10 runs (382 atoms): 344 to 831 s each on 16 vCPUs (AMD EPYC).", "melt, quench and vibrations of the glass with PET-MAD, on its energy's gradient, 6 runs (110 atoms): 3,779 to 4,012 s each on 4 vCPUs (AMD EPYC).", "r²SCAN relaxation of the glass in our DFT code, 6 runs (110 atoms): 119 to 626 s each on 16 vCPUs (AMD EPYC, Intel Xeon).", "levels of the glass in our DFT code, once with HSE06 and twice with dielectric-dependent PBE0, 6 runs (110 atoms): 227 to 1,160 s each on 16 vCPUs (AMD EPYC, Intel Xeon)."]}